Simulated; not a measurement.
{"step": "HI* + O* → OH* + I*", "face": "Al₃Ta(110)", "about": "Part of a network of reactions for the thermal atomic layer deposition of Al3Ta on itself. The slab was cut from the crystal at rev-vdW-DF2's lattice (a = 3.846, c = 8.550 Å), and is 8.1 Å thick, with its lowest 57% of atoms held and Al outermost. In rev-vdW-DF2 it had the lowest surface energy of 23 endings of 9 low-index faces that aren't polar, each in its smallest cell, at chemical potentials midway between those of the film's equilibria with its two neighbouring solids. In rev-vdW-DF2's tests of this slab with Cl, CO and an adatom, a finer k-mesh than the energies' moved an energy of adsorption by up to 0.01 eV (0.7%), a wider cell (where the site was the same) by 0.01 eV (0.6%), and more held layers by 0.04 eV (2.3%), where the percentages are of those energies' mean size.", "method": "Plane-wave PAW DFT in our DFT code. rev-vdW-DF2 made the structures and vibrations, from starts that learned potentials proposed, and r²SCAN+rVV10, optB88-vdW and RPBE are single points on those structures. optB88-vdW is close kin to rev-vdW-DF2, so their agreement shows little, and RPBE has no dispersion, so it binds large fragments too weakly. A star marks what is adsorbed. Each fragment is alone in its cell on a clean face, where a film that grows is crowded and rough. Energies are electronic, with no zero-point energy unless they say so. The slab is Al66Ta18, with its lowest 48 atoms held, in a cell of 1.40 nm² by 25 Å, with a dipole correction. Its k-mesh is 2×2 shifted for structures and 3×3 for energies, which are extrapolated from a Gaussian smearing of 0.2 eV. Each energy had a search for lower electronic states. rev-vdW-DF2's also tested for a magnet, and the other methods have spin only where it found one. Wavenumbers are with the slab held still, so by the reduced mass the stretch of a bond to one of its atoms is too low, by up to about half where that atom is much the lighter. Reactants and products are each at their lowest found, and apart, from runs that aren't among those timed here. Atoms count as bonded within 1.22 times the sum of their covalent radii plus 0.1 Å, and hollows of different stacking aren't told apart.", "search": "The learned potential PET-MAD began 18 scans and 40 guesses with the bonds half made, and refined the lowest, which it also tried at 24 other places. Another learned potential climbed from 32 copies of the lowest tops. DFT tried 3 of the lowest paths, and a lower one may exist. Moves between sites and conformers are taken to be faster than the step. One calculator jumped between all these structures, which is the likely cause of any warning on its trajectory's energy.", "known_errors": ["Against 15 barriers of small molecules on Ru, Rh, Ir and NiAl, derived from measurements (three are those of functionals that match molecular beams, one of them RPBE), the mean absolute error was 0.41 eV (46% of the mean size) in rev-vdW-DF2, 0.50 (55%) in r²SCAN+rVV10, 0.35 (39%) in optB88-vdW and 0.16 (18%) in RPBE. On average rev-vdW-DF2 put the 7 from the gas 0.56 eV (77%) too low, the 5 splittings on the surface 0.29 eV (31%) too low and the 3 recombinations 0.28 eV (22%) too high. In rev-vdW-DF2, 29 differences between them of over 0.2 eV (0.87 on average) were 58% off, and 86% had the right sign. So rev-vdW-DF2 missed our pass mark (0.2 eV and 25%, with differences under 50% off and 85% right in sign). RPBE met it. Trends between faces are barely tested. No measured case had a halogen, a precursor or a large ligand, or was on Mo or a silicide.", "A random 162 steps were searched again on PET-MAD alone, about three times as hard and from another seed. In rev-vdW-DF2 its top was over 0.1 eV lower (about 14% of a typical barrier) in 24, and that much higher in 11. Only 10 of the lower ones were converged saddles that lead to the products, and those were at most 0.5 eV lower.", "As a test of the program alone, VASP made r²SCAN+rVV10 single points on the same structures for 1099 steps of smaller fragments without spin. Its barriers differed from our DFT code's by a mean 0.004 eV (0.6% of their mean size), and by at most 0.03."], "outcome": "On the lowest proposed path DFT couldn't converge this step's saddle, so the barrier is only an estimate, which may be too high or too low. The top is no stationary point: DFT relaxed it with its reacting coordinates held where PET-MAD's path was highest, and with springs on any other bond within the adsorbate that was about to part. ", "reaction_energy_eV": {"rev-vdW-DF2": -1.35, "r²SCAN+rVV10": -1.46, "optB88-vdW": -1.29, "RPBE": -1.48, "range": "0.19 eV, 14% of their mean size (0.17 eV without RPBE)", "signs": "agree"}, "in_rev-vdW-DF2": {"apart": {"HI*": "no bond to the slab", "O*": "O to 2 Al and 1 Ta", "I*": "I to 2 Al", "OH*": "O to 2 Al"}, "at_the_top": {"bonds_to_the_slab_Å": {"O3–Al(s)": [1.79, 1.79], "O3–Ta(s)": [2.33]}, "own_bonds_Å": {"I1–H2": 1.64}, "bader_charge_e": -1.68, "bader_charges_e": {"I1": -0.01, "H2": -0.03, "O3": -1.63}, "work_function_eV": {"clean": 4.01, "with_it": 4.11}, "d_band_centre_of_the_bonded_atoms_when_clean_eV": 0.47, "largest_move_of_a_slab_atom_Å": 0.15, "structure_Å": "I1 0.00 0.00 3.31; H2 0.99 -0.15 2.01; O3 1.98 1.52 0.66; Ta(s) 1.98 0.12 -1.21; Al(s) 0.48 2.28 0.04; Al(s) 3.48 2.27 0.03"}}, "notes": ["In r²SCAN+rVV10 the top lies below the reactants or the products, so the barrier is only the rise to the higher of those."], "run_times": ["a search for a fragment's poses with the learned potential PET-MAD (86 atoms): 101 s on 16 vCPUs (AMD EPYC).", "a search for a step's saddles with the learned potential PET-MAD (87 atoms): 1,267 s on 16 vCPUs (AMD EPYC).", "rev-vdW-DF2 search for a saddle and its ends in our DFT code, with the learned potential PET-MAD choosing the steps, 2 runs (87 atoms): 596 to 1,263 s each on 16 vCPUs (AMD EPYC).", "rev-vdW-DF2 relaxation of a slab in our DFT code (84 atoms): 35 s on 16 vCPUs (AMD EPYC).", "rev-vdW-DF2 single point on a slab in our DFT code, with a search for lower electronic states, 3 runs (84 to 87 atoms): 18 to 731 s each on 16 vCPUs (AMD EPYC, Intel Xeon).", "r²SCAN+rVV10 single point on a slab in our DFT code, with a search for lower electronic states, 2 runs (84 to 87 atoms): 126 to 170 s each on 16 vCPUs (AMD EPYC).", "optB88-vdW single point on a slab in our DFT code, with a search for lower electronic states, 2 runs (84 to 87 atoms): 29 to 326 s each on 16 vCPUs (AMD EPYC, Intel Xeon).", "RPBE single point on a slab in our DFT code, with a search for lower electronic states, 2 runs (84 to 87 atoms): 28 to 104 s each on 16 vCPUs (AMD EPYC, Intel Xeon).", "searches for saddles and their ends with a learned potential, and not DFT (87 atoms): 10 s on one shared H100.", "rev-vdW-DF2 force constants of an adsorbate by finite differences in our DFT code (87 atoms): 1,131 s on 16 vCPUs (Intel Xeon)."]}